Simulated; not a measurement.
{"formula": "Ba3Ni2Ga9", "space_group": "Immm", "property": "orbital make-up of the electronic states", "method": {"name": "r²SCAN, with Löwdin's projections of the states", "program": "our DFT code", "known_error": "In our tests on 61 crystals, our DFT code and VASP agreed within 0.05 eV on a centre and 1 point on a share nine times in ten, but another choice of orbitals often changes a share by 10 to 60% of itself, and typically moves a centre by 0.1 eV, or by 0.3 for an early metal's d and 0.7 for a metal's p."}, "notes": ["Our DFT code projects the states on free atoms' orbitals, made orthogonal by Löwdin's method, and our own script averages over energy, so counts and shares are approximate.", "A shell's centre is the mean energy of the middle 80% of its filled states, over all its element's atoms, and its marks are the means around their 10% and 90% points. Its count includes its share of the bonds, so a formally empty shell has one too.", "Energies are from the Fermi level, and states are counted down to −12 eV, or −17 for Ba 5p, Ga 4s and Ga 4p. A shell may have gaps between its marks, so its centre is a mean and needn't be a level. Weight in a distant band can pull a mark far out, and the centre too.", "Densities of states are of both spins, and are converged to about 5%, except beside narrow peaks and in dips. Those at the Fermi level are averaged over about 0.1 eV, so beside a steep edge they take in its tail.", "The rest of the states lies in shells that aren't named, such as most elements' outer s, or in no orbital, as between the atoms. Most metals' empty p shells aren't projected on, so their neighbours' counts and shares take in part of that weight.", "The empty d shell of Ba is projected on for the shares, and not for the counts.", "The d shell of Ba is wide enough to take in part of the neighbours' states, so its weight at the Fermi level can be too high.", "These states are calculated without spin–orbit coupling, which would split Ba 5p."], "values": {"filled_shells": {"Ba 5p": {"electrons_per_atom": 5.9, "centre_eV": -13.78, "lower_mark_eV": -14.7, "upper_mark_eV": -12.5}, "Ni 3d": {"electrons_per_atom": 8.9, "centre_eV": -1.8, "lower_mark_eV": -3.0, "upper_mark_eV": -0.9}, "Ga 4s": {"electrons_per_atom": 1.2, "centre_eV": -6.28, "lower_mark_eV": -9.4, "upper_mark_eV": -2.2}, "Ga 4p": {"electrons_per_atom": 2.4, "centre_eV": -3.12, "lower_mark_eV": -8.6, "upper_mark_eV": -0.7}}, "states_at_the_fermi_level_per_eV_per_atom": 0.39, "mean_states_per_eV_per_atom_in_ranges_from_the_fermi_level": {"−1.5 to 0 eV": 0.62, "−0.3 to 0 eV": 0.36, "0 to 0.3 eV": 0.36, "0 to 1.5 eV": 0.42}, "shares_at_the_fermi_level_percent": {"Ga 4p": 47, "Ba 5d": 25, "Ni 3d": 19, "Ga 4s": 4, "the rest": 5}, "states_at_the_fermi_level_per_eV_per_atom_of_its_element": {"Ba 5d": 0.45, "Ni 3d": 0.52, "Ga 4s": 0.027, "Ga 4p": 0.29}}, "structure": {"cell": {"a": 4.245, "b": 11.681, "c": 12.355}, "sites": [["Ba", "2a", 0, 0, 0], ["Ba", "4i", 0, 0, 0.2935], ["Ni", "4h", 0, 0.2168, 0.5], ["Ga", "2d", 0.5, 0, 0.5], ["Ga", "8l", 0, 0.2988, 0.1084], ["Ga", "8l", 0, 0.3157, 0.329]], "relaxed_in": "r²SCAN", "starting_structure": "a calculated one from the Alexandria database"}, "ground_state": {"method": "r²SCAN", "program": "our DFT code", "energy_above_hull_meV_per_atom": 112, "magnetic_order": "none"}, "notes_on_the_results": {"notes": ["Within 1.5 eV of the Fermi level the density of states, per eV and atom and averaged over about 0.1 eV, is highest (1.09) at the lower end of that range. Within 1.5 eV of the Fermi level it is lowest (0.31) at +0.30 eV."]}, "run_times": {"this_property": ["Our DFT code, r²SCAN single point with density of states, 2 runs (14 atoms, 9×9×9 k-mesh, 17×17×17 k-mesh for the density of states): 2.0 to 3.3 min each on 16 vCPUs.", "Of these, the runs added for the analysis of the shells (methods run: r²SCAN) used 53 vCPU-minutes.", "Of these, the runs added for the analysis of the Fermi level (methods run: r²SCAN) used 32 vCPU-minutes.", "A calculation may also rest on runs that weren't added for it."]}}